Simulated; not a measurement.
{"formula": "Sn3TeSe6", "space_group": "P2_1/m", "property": "relaxed structure and formation energy", "method": {"name": "r²SCAN+rVV10", "program": "dft", "known_error": "On crystals of molecules or chains in our tests, it missed measured formation enthalpies by 0.07 eV per atom and volumes by 3% on average. Its competing phases and elements may have used any of our builds. Put on one zero, their energies agreed within 0.13 meV per atom in nine of ten, but about one magnetic run in fifty ended in another state."}, "notes": ["The values with spin–orbit coupling rest on a further run, with no atom moved. All the others leave it out.", "The hull is built from a list of measured and predicted phases of these elements, in the same method. Most of those were relaxed by a learned potential and then loosely by DFT, which in a few left the potential's cell as it was.", "A label such as Sn1 counts that element's sites, in the structure's order.", "The formation energy is relative to grey Sn, trigonal Te and trigonal Se.", "Our list of phases has no other structure of this formula, so none was compared."], "caution": "Some of these results are doubtful; see the notes after them.", "structure": {"cell": {"a": 10.76, "b": 3.954, "c": 13.237, "beta": 96.89}, "sites": [["Sn", "2e", 0.0518, 0.25, 0.1604], ["Sn", "2e", 0.4437, 0.25, 0.664], ["Sn", "2e", 0.8581, 0.25, 0.4348], ["Te", "2e", 0.6657, 0.25, 0.9461], ["Se", "2e", 0.0985, 0.25, 0.4154], ["Se", "2e", 0.1533, 0.25, 0.9767], ["Se", "2e", 0.1926, 0.25, 0.7049], ["Se", "2e", 0.4993, 0.25, 0.134], ["Se", "2e", 0.6269, 0.25, 0.4782], ["Se", "2e", 0.7682, 0.25, 0.7756]], "relaxed_in": "r²SCAN+rVV10", "before_relaxation": {"source": "a calculated one from the Alexandria database", "space_group": "P2_1/m", "cell": {"a": 10.887, "b": 4.013, "c": 13.543, "beta": 96}, "sites": [["Sn", "2e", 0.0579, 0.25, 0.1577], ["Sn", "2e", 0.4377, 0.25, 0.6668], ["Sn", "2e", 0.859, 0.25, 0.4374], ["Te", "2e", 0.6624, 0.25, 0.9495], ["Se", "2e", 0.1, 0.25, 0.4154], ["Se", "2e", 0.1616, 0.25, 0.9749], ["Se", "2e", 0.1855, 0.25, 0.7009], ["Se", "2e", 0.5003, 0.25, 0.1304], ["Se", "2e", 0.6237, 0.25, 0.4745], ["Se", "2e", 0.7671, 0.25, 0.7788]]}}, "values": {"formation_energy_eV_per_atom": -0.294, "energy_above_hull_meV_per_atom": 105, "cohesive_energy_eV_per_atom": 3.21, "band_gap_eV": 0.0, "states_at_fermi_level_per_eV_per_atom": 0.006, "unenhanced_sommerfeld_coefficient_mJ_per_K2_per_mol_of_atoms": 0.014, "density_g_per_cm3": 5.69, "volume_Å3_per_atom": 27.95, "magnetic_order": "none", "formation_energy_with_spin_orbit_eV_per_atom": -0.286, "band_gap_with_spin_orbit_eV": 0.0, "states_at_fermi_level_with_spin_orbit_per_eV_per_atom": 0.01, "dimensions_of_bonding": 1, "is_polar": false, "nearest_neighbours_Å": {"Sn–Se": 2.62, "Te–Se": 2.63}, "neighbours": {"Sn1 and Sn2": "6 Se (3 at 2.77 to 2.83 and 3 at 3.32 to 3.35 Å) [more Se from 3.63 Å]", "Sn3": "6 Se at 2.62 to 2.80 Å [SnSe₆ octahedron, angles 86 to 93°]", "Te": "6 Se (5 at 2.63 to 2.88 and 1 at 3.23 Å)", "Se1 and Se5": "4 Sn (3 at 2.62 to 2.80 and 1 at 3.33 to 3.35 Å)", "Se2": "3 Sn (1 at 2.78 and 2 at 3.33 Å) and 2 Te at 2.88 Å", "Se3": "3 Sn (2 at 2.72 and 1 at 2.82 Å)", "Se4": "3 Te (2 at 2.78 and 1 at 3.23 Å, the nearest two 91° apart) and 2 Sn at 3.32 Å", "Se6": "1 Te at 2.63 Å and 2 Sn at 2.83 Å"}, "shortest_distances_of_other_pairs_Å": {"Sn–Sn": 3.87}, "lowest_mixture_of_other_formulas": [{"formula": "SnSe2", "space_group": "P-3m1", "share_of_atoms": 0.9, "formation_energy_eV_per_atom": -0.443, "structure_is_from": "the Materials Project"}, {"formula": "Te", "share_of_atoms": 0.1}], "energy_above_that_mixture_meV_per_atom": 105}, "notes_on_the_results": {"notes": ["DFT reaches this structure both by itself and after a learned potential has taken the relaxation's first steps. No distortion of lower symmetry was looked for, except any that an order of spins or orbitals brings, so the crystal may be unstable against one.", "The states at the Fermi level are averaged over about 0.1 eV. The mesh of k-points doesn't resolve so few, so they and the Sommerfeld coefficient are only rough.", "Through its 6 Se, Sn1 shares edges with 4 Sn and 3 Te, and corners with 3 Sn (Sn–Se–Sn 94 to 135°) and 2 Te. Through its 6 Se, Sn2 shares edges with 6 Sn and 1 Te, and corners with 1 Sn (Sn–Se–Sn 145°) and 4 Te. Through its 6 Se, Sn3 shares edges with 6 Sn, and corners with 4 Sn (Sn–Se–Sn 94 to 145°). Through its 6 Se, Te shares edges with 4 Sn and 4 Te, and corners with 6 Sn.", "The strongest bonds, judged by their lengths, form chains, and the shortest contact between those is Te–Se at 3.23 Å.", "No moments survive from a start with parallel spins.", "Any gap is under 0.05 eV, as the valence and conduction bands touch or nearly do.", "With spin–orbit coupling any gap is at most 0.02 eV.", "Its bands, in r²SCAN+rVV10, touch or overlap only slightly, and that functional can close a real gap."]}, "run_times": {"relaxation_and_ground_state": ["The learned potential PET-MAD, first guess at the structure, which DFT may not use (20 atoms): 17 s on 4 vCPUs (AMD EPYC).", "r²SCAN+rVV10 single point, 3 runs (20 atoms, spin-polarised): from 8 s to 9 s (both of those: 20 k-points) on 16 vCPUs (AMD EPYC), summing to 25 s.", "r²SCAN+rVV10 single point (20 atoms, 30 k-points, light settings): 13 s on 4 vCPUs (AMD EPYC).", "r²SCAN+rVV10 relaxation, 4 runs (20 atoms): from 22 s (20 k-points, 7 steps) to 42 s (36 k-points, 13 steps) on 16 vCPUs (Intel Xeon), summing to 1.9 min.", "r²SCAN+rVV10 single point with band energies, 3 runs (20 atoms, 48 k-points): from 10 s (bands at 9 k-points) to 37 s (bands at 79 k-points) on 16 vCPUs, summing to 63 s.", "r²SCAN+rVV10 single point with density of states (20 atoms, 36 k-points, 288-point k-mesh for the density of states): 59 s on 16 vCPUs (Intel Xeon).", "r²SCAN+rVV10+SOC single point with density of states (20 atoms, 36 k-points, 288-point k-mesh for the density of states): 19 min on 16 vCPUs (Intel Xeon).", "r²SCAN+rVV10+SOC single point with band energies (20 atoms, 36 k-points, bands at 14 k-points): 48 s on 16 vCPUs (Intel Xeon).", "Together these used 6.6 vCPU-hours."]}}